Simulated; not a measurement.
{"material": "amorphous Ge₁₉S₅₉Te₂₂", "family": "infrared chalcogenide glasses", "design": {"base": "S", "second": "Ge", "second_percent": 19, "third": "Te", "third_percent": 22, "fourth": null, "fourth_percent": 0}, "nominal_atomic_percent": {"Ge": 19.0, "S": 59.0, "Te": 22.0}, "method": "One cell of this glass, which learned potentials quenched from the melt and DFT then relaxed. One cell's values scatter about the glass's. The melts were cooled under a load, which was chosen to bring six trial glasses near their measured densities. So fast a quench leaves more disorder than a real glass has, and the composition may really crystallise or unmix. VASP then calculated the cells in r²SCAN+rVV10 at one k-point, without spin. A cell counts as relaxed if no force is over 0.15 eV/Å. A learned potential proposes how the ions follow a strain or a field, and directions in which it slides are pinned. That can leave one cell's modulus a fifth too high. The moduli are Voigt's averages, an upper bound. Neighbours are counted within 0.4 Å of the sum of their covalent radii but not across four-membered rings, and their means are over the atoms. The mean bond length averages each kind of bond's median. The formation energy is from the elements' crystals and molecules, whose runs had their own cutoff and k-meshes, with no correction. The electrons' responses are plain r²SCAN's. The spectrum is of independent electrons on a finer mesh, with the empty bands raised by HSE06's shift. Tauc's line is fitted where α is 100,000 to 400,000 per cm. The index is at 1550 nm, from that spectrum alone. The index leaves out the defects' absorption, below the Tauc gap or under 0.25 eV in r²SCAN. A nearly gapless cell's index can be a fifth from the others'.", "check_against_measurements": {"summary": "Against measurements on chalcogenide films and glasses, this method's mean error, and its root-mean-square error in a change, were: density 3% low and 4% (32 cases, and 1 with no value); Young's modulus 14% low and 20% (32 cases); index 7% high and 11% (18 cases); dielectric constant κ 4% high and 24% (8 cases, and 2 with no value); Tauc gap 22% low and 29% (27 cases). Over amorphous materials of all sorts, they were 1% high and 2% for 50 bond lengths, and 1% high and 13% for 53 coordination numbers. Between like materials the Tauc gap did no better than predicting no change. There were too few cases to judge dielectric constant κ. No formation energy or thermal conductivity was compared.", "properties": {"density": {"bar": "met", "least_change_taken_as_resolved": "10%"}, "Young's modulus": {"bar": "missed, with an error in a change of 20%, against a bar of 13% and 44% for predicting no change", "least_change_taken_as_resolved": "22%"}, "refractive index": {"bar": "missed, with an error in a change of 11%, against a bar of 3.5% and 22% for predicting no change", "least_change_taken_as_resolved": "13%"}, "mean bond length": {"bar": "missed, with an error in a change of 2.7% among films, against a bar of 2% and 22% for predicting no change", "least_change_taken_as_resolved": "4%"}, "mean coordination number": {"bar": "missed, with an error in a change of 13% (15% among films), against a bar of 10% and 69% for predicting no change", "least_change_taken_as_resolved": "17%"}}, "failed": {"Tauc gap, between like materials": "an error in a change of 29%, against a bar of 9% and 24% for predicting no change"}}, "doubts": ["Its gap in r²SCAN is under 0.25 eV on the spectrum's finer mesh, and defect levels often inflate such a cell's ε∞, which here is 7.0."], "atoms_in_the_cell": {"Ge": 19, "S": 59, "Te": 22}, "density_g_per_cm3": 3.418, "youngs_modulus_gpa": 13.652, "mean_coordination": 2.44, "mean_bond_length_angstrom": 2.32, "formation_energy_ev_per_atom": -0.106, "static_dielectric_constant": 10.121, "refractive_index": 2.496, "tauc_gap_ev": 1.428, "bulk_modulus_gpa": 12.139, "shear_modulus_gpa": 5.201, "electronic_dielectric_constant": 7.048, "hse06_gap_between_levels_at_gamma_ev": 0.533, "failures": [], "structure_from_the_learned_potential": {"cubic_cell_side_angstrom": 14.292, "positions_angstrom": {"Ge": [[11.14, 1.644, 9.273], [14.146, 0.064, 10.521], [8.014, 5.682, 6.542], [9.179, 9.053, 6.815], [4.255, 3.977, 3.417], [7.691, 3.233, 4.049], [2.645, 0.103, 9.593], [12.171, 9.615, 2.384], [13.214, 7.164, 10.247], [10.093, 8.353, 10.07], [5.039, 8.612, 10.973], [11.052, 13.837, 7.303], [4.522, 5.518, 12.256], [3.968, 4.943, 0.742], [7.457, 10.708, 9.388], [10.472, 5.211, 8.804], [0.864, 7.969, 7.398], [2.145, 6.421, 10.208], [6.181, 12.89, 11.921]], "S": [[1.756, 0.346, 11.665], [0.114, 6.25, 4.58], [3.437, 12.375, 9.121], [9.694, 3.271, 9.603], [10.205, 5.348, 6.596], [9.498, 3.227, 2.789], [11.731, 8.165, 11.555], [3.135, 6.513, 13.71], [4.909, 5.914, 2.497], [0.405, 6.274, 11.604], [11.586, 10.519, 0.395], [12.65, 5.341, 9.059], [9.706, 14.25, 9.007], [10.985, 10.416, 4.175], [12.222, 11.964, 7.788], [2.837, 8.494, 10.722], [13.524, 7.557, 5.877], [3.387, 4.287, 5.448], [6.157, 6.757, 11.404], [12.483, 1.478, 11.071], [13.312, 3.686, 13.837], [3.906, 1.771, 8.898], [13.734, 1.904, 2.405], [5.361, 0.665, 12.205], [11.473, 7.482, 2.074], [8.336, 11.07, 7.334], [3.408, 4.65, 10.57], [14.082, 8.897, 9.115], [8.127, 2.202, 6.034], [0.242, 12.814, 1.026], [11.216, 0.125, 4.019], [0.726, 0.476, 8.487], [13.739, 12.152, 10.762], [5.444, 9.799, 12.826], [5.825, 2.398, 3.14], [2.738, 3.445, 1.839], [4.451, 11.549, 12.422], [9.035, 6.403, 10.0], [5.599, 9.549, 9.047], [10.971, 8.71, 8.059], [11.96, 11.837, 9.832], [7.782, 7.882, 0.02], [1.527, 11.827, 14.103], [1.769, 6.039, 8.044], [10.008, 5.036, 13.854], [9.744, 8.789, 4.672], [6.807, 4.547, 8.049], [8.814, 9.923, 10.977], [9.961, 13.505, 5.365], [5.363, 3.966, 13.578], [12.603, 13.032, 3.466], [6.931, 12.824, 9.819], [7.386, 7.764, 6.98], [7.237, 5.387, 4.514], [12.155, 1.513, 7.289], [7.72, 12.379, 13.438], [12.819, 6.76, 0.722], [6.422, 2.8, 6.972], [3.718, 14.28, 5.167]], "Te": [[0.464, 9.635, 2.851], [9.543, 1.331, 0.997], [2.627, 9.621, 6.374], [8.45, 5.827, 1.203], [5.498, 12.846, 5.897], [9.135, 2.914, 13.072], [1.52, 11.772, 7.601], [5.991, 1.763, 10.168], [4.387, 9.854, 2.197], [0.034, 13.243, 5.28], [9.529, 13.843, 12.777], [1.032, 9.418, 0.236], [1.684, 2.588, 5.435], [5.002, 12.608, 1.792], [6.608, 9.157, 3.571], [2.322, 13.018, 3.622], [12.164, 12.919, 0.098], [13.572, 4.072, 5.31], [13.212, 4.419, 1.869], [8.372, 9.647, 1.53], [14.022, 1.396, 0.116], [6.997, 13.06, 3.558]]}}, "structure_relaxed_by_dft": {"cubic_cell_side_angstrom": 14.347, "positions_angstrom": {"Ge": [[11.185, 1.686, 9.336], [14.191, 0.046, 10.591], [8.0, 5.72, 6.608], [9.231, 9.13, 6.74], [4.21, 4.119, 3.431], [7.575, 3.137, 4.208], [2.642, 14.309, 9.749], [12.269, 9.582, 2.306], [13.33, 7.213, 10.157], [10.198, 8.425, 9.988], [5.141, 8.532, 10.997], [11.066, 13.944, 7.347], [4.537, 5.442, 12.261], [3.957, 5.01, 0.728], [7.509, 10.715, 9.391], [10.542, 5.252, 8.783], [0.962, 8.03, 7.394], [2.189, 6.378, 10.209], [6.229, 12.806, 11.967]], "S": [[1.721, 0.38, 11.781], [0.132, 6.384, 4.496], [3.21, 12.189, 9.532], [9.858, 3.384, 9.811], [10.174, 5.282, 6.574], [9.432, 2.972, 3.064], [11.842, 8.197, 11.476], [3.169, 6.536, 13.667], [4.889, 6.034, 2.463], [0.406, 6.279, 11.563], [11.766, 10.461, 0.291], [12.742, 5.457, 8.871], [9.708, 0.037, 9.05], [11.023, 10.427, 4.05], [12.202, 12.052, 7.839], [2.923, 8.434, 10.729], [13.653, 7.63, 5.876], [3.345, 4.487, 5.463], [6.204, 6.618, 11.364], [12.514, 1.421, 11.144], [13.192, 3.562, 13.832], [3.947, 1.544, 8.93], [13.794, 1.92, 2.359], [5.386, 0.53, 12.263], [11.636, 7.457, 1.702], [8.366, 11.131, 7.335], [3.4, 4.562, 10.574], [14.209, 8.99, 9.085], [7.856, 2.096, 6.22], [0.248, 12.877, 1.179], [11.339, 0.205, 4.083], [0.757, 0.423, 8.576], [13.751, 12.194, 10.8], [5.528, 9.671, 12.889], [5.696, 2.464, 3.169], [2.667, 3.58, 1.874], [4.526, 11.417, 12.505], [9.105, 6.49, 9.943], [5.652, 9.534, 9.083], [11.051, 8.777, 7.965], [11.944, 11.967, 9.879], [7.555, 7.569, 0.154], [1.546, 12.041, 14.229], [1.755, 6.034, 8.045], [10.066, 4.966, 14.248], [9.706, 8.888, 4.564], [6.914, 4.624, 8.239], [8.917, 9.956, 10.958], [10.034, 13.625, 5.375], [5.32, 3.916, 13.655], [12.764, 13.165, 3.623], [6.953, 12.817, 9.848], [7.432, 7.848, 6.911], [7.097, 5.311, 4.649], [12.229, 1.549, 7.368], [7.803, 12.27, 13.458], [13.322, 6.686, 0.857], [6.266, 2.97, 7.162], [3.821, 0.196, 5.28]], "Te": [[0.498, 9.673, 2.81], [9.385, 1.182, 1.023], [2.76, 9.624, 6.39], [8.344, 5.651, 1.425], [5.464, 12.921, 5.927], [9.269, 2.947, 13.235], [1.67, 11.844, 7.525], [6.007, 1.676, 10.247], [4.425, 10.324, 2.012], [0.137, 13.501, 5.336], [9.549, 13.845, 12.901], [1.177, 9.562, 0.215], [1.725, 2.746, 5.598], [5.074, 13.11, 1.842], [6.55, 9.482, 3.441], [2.454, 13.553, 3.547], [12.173, 12.881, 0.258], [13.66, 4.166, 5.039], [13.008, 4.258, 1.792], [8.376, 9.454, 1.374], [13.987, 1.328, 0.069], [7.048, 13.355, 3.676]]}}, "run_times": ["melt and quench on a learned NEP in LAMMPS, and an anneal on PET-MAD-S 1.6, 6 runs (100 atoms): 1,039 to 1,087 s each on 4 vCPUs (AMD EPYC).", "r²SCAN+rVV10 relaxation in VASP, 6 runs (100 atoms): 449 to 2,054 s each on 16 vCPUs (AMD EPYC).", "r²SCAN response to a field in VASP, 3 runs (100 atoms): 2,419 to 14,210 s each on 16 vCPUs (AMD EPYC).", "r²SCAN+rVV10 force constants in VASP, 3 runs (100 atoms): 641 to 813 s each on 16 vCPUs (AMD EPYC, Intel Xeon).", "r²SCAN+rVV10 elastic constants in VASP, 5 runs (100 atoms): 956 to 1,256 s each on 16 vCPUs (AMD EPYC, Intel Xeon).", "HSE06 levels in VASP, 4 runs (100 atoms): 175 to 265 s each on 16 vCPUs (AMD EPYC, Intel Xeon).", "r²SCAN optical spectrum in VASP, 4 runs (100 atoms): 658 to 780 s each on 16 vCPUs (AMD EPYC).", "r²SCAN response to a field in VASP, with no result: 4,013 s on 16 vCPUs (Intel Xeon).", "r²SCAN+rVV10 elastic constants in VASP, with no result: 1,436 s on 16 vCPUs (Intel Xeon)."]}